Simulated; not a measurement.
{"formula": "HfCo3Si2", "space_group": "P6/mmm", "property": "electric field gradients and quadrupole couplings", "method": {"name": "r²SCAN", "program": "dft", "known_error": "In our tests on 74 crystals, 83 quadrupole couplings of various elements lay typically 10% from the measured ones, and within 25% four times in five, though small ones can be far off."}, "notes": ["The gradients are for atoms at rest. Vzz is the tensor's principal value of largest size. A coupling is the size of eQVzz/h, for the isotope's tabulated quadrupole moment Q (Stone, IAEA, INDC(NDS)-0833, 2021).", "Spin–orbit coupling is left out, which can move the gradients at and beside Hf. In our tests it moved some heavy elements' by next to nothing, and Bi's in Bi₂Se₃ by over half.", "The remaining notes are on the crystal's structure and ground state.", "r²SCAN puts the magnetic metals Cr, Fe and Co too low in energy beside many of their compounds, so one that has been made can seem unstable, most of all where that element is among its competing phases."], "caution": "Some of these results are doubtful; see the notes after them.", "values": {"sites": {"Hf": {"Vzz_1e21_V_per_m2": 4.18, "asymmetry": 0.0, "isotope": "177Hf", "quadrupole_coupling_size_MHz": 341, "highest_NQR_line_MHz": 73.0}, "Co": {"Vzz_1e21_V_per_m2": -0.51, "asymmetry": 0.3, "Vzz_axis": "at right angles to c", "isotope": "59Co", "quadrupole_coupling_size_MHz": 5.2, "highest_NQR_line_MHz": 1.1}, "Si": {"Vzz_1e21_V_per_m2": -5.03, "asymmetry": 0.0}}}, "structure": {"cell": {"a": 4.938, "c": 3.527}, "sites": [["Hf", "1a", 0, 0, 0], ["Co", "3g", 0.5, 0, 0.5], ["Si", "2c", "1/3", "2/3", 0]], "relaxed_in": "r²SCAN", "starting_structure": "a calculated one from the Alexandria database"}, "ground_state": {"method": "r²SCAN", "program": "dft", "energy_above_hull_meV_per_atom": 42, "magnetic_order": "none"}, "notes_on_the_results": {"notes": ["At Co, a coarser mesh of k-points changes the gradient by 15%.", "By Löwdin's projections, Co's d orbitals hold 8.00 electrons, and dxy + dx²−y² − (dxz + dyz)/2 − dz² is +0.13, with z along the axis of Vzz. These counts move charge from anions to cations, so they compare only between sites with like neighbours, and to about 0.03 electron. A positive imbalance makes Vzz more positive, but uneven p orbitals, which aren't counted, often outweigh it.", "At Hf and Si, a coarser mesh of k-points may change the gradient by up to a quarter, or by 0.04 × 10²¹ V/m² where it is small."]}, "run_times": {"this_property": ["r²SCAN single point with electric field gradients, 2 runs (6 atoms): 22 s (3,042 k-points) and 32 s (6,647 k-points) on 4 vCPUs (Intel Xeon).", "r²SCAN single point (6 atoms, 1,400 k-points): 8 s on 4 vCPUs (AMD EPYC).", "Together these used 4.1 vCPU-minutes."]}}